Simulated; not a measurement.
{"formula": "DyNi12B6", "space_group": "R-3m", "property": "orbital make-up of the electronic states", "method": {"name": "r²SCAN, with Löwdin's projections of the states", "program": "our DFT code", "known_error": "In our tests on 61 crystals, our DFT code and VASP agreed within 0.05 eV on a centre and 1 point on a share nine times in ten, but another choice of orbitals often changes a share by 10 to 60% of itself, and typically moves a centre by 0.1 eV, or by 0.3 for an early metal's d and 0.7 for a metal's p."}, "notes": ["Our DFT code projects the states on free atoms' orbitals, made orthogonal by Löwdin's method, and our own script averages over energy, so counts and shares are approximate.", "A shell's centre is the mean energy of the middle 80% of its filled states, over all its element's atoms, and its marks are the means around their 10% and 90% points. Its count includes its share of the bonds, so a formally empty shell has one too.", "Energies are from the Fermi level, and states are counted down to −12 eV, or −17 for Dy 5d and B 2p. A shell may have gaps between its marks, so its centre is a mean and needn't be a level. Weight in a distant band can pull a mark far out, and the centre too.", "Densities of states are of both spins, and are converged to about 5%, except beside narrow peaks and in dips. Those at the Fermi level are averaged over about 0.1 eV, so beside a steep edge they take in its tail.", "The rest of the states lies in shells that aren't named, such as most elements' outer s, or in no orbital, as between the atoms. Most metals' empty p shells aren't projected on, so their neighbours' counts and shares take in part of that weight.", "The d shell of Dy is wide enough to take in part of the neighbours' states, so its weight in the filled states and at the Fermi level can be too high.", "The remaining notes are on the crystal's structure and ground state.", "Dy is calculated as trivalent, with its 4f electrons held in the core, so their moment and levels are left out. Its PAW file is pslibrary's, regenerated with an added f projector that was set by agreement with VASP."], "values": {"filled_shells": {"Dy 5d": {"electrons_per_atom": 2.0, "centre_eV": -3.23, "lower_mark_eV": -7.8, "upper_mark_eV": -0.7}, "Ni 3d": {"electrons_per_atom": 8.8, "centre_eV": -2.53, "lower_mark_eV": -4.8, "upper_mark_eV": -0.9}, "B 2p": {"electrons_per_atom": 2.7, "centre_eV": -4.72, "lower_mark_eV": -7.2, "upper_mark_eV": -2.0}}, "states_at_the_fermi_level_per_eV_per_atom": 0.47, "mean_states_per_eV_per_atom_in_ranges_from_the_fermi_level": {"−1.5 to 0 eV": 0.96, "−0.3 to 0 eV": 0.49, "0 to 0.3 eV": 0.48, "0 to 1.5 eV": 0.4}, "shares_at_the_fermi_level_percent": {"Ni 3d": 68, "B 2p": 18, "Dy 5d": 4, "the rest": 9}, "states_at_the_fermi_level_per_eV_per_atom_of_its_element": {"Dy 5d": 0.39, "Ni 3d": 0.5, "B 2p": 0.27}}, "structure": {"cell": {"a": 9.413, "c": 7.306}, "sites": [["Dy", "3a", 0, 0, 0], ["Ni", "18g", 0.3695, 0, 0.5], ["Ni", "18h", 0.0888, 0.9112, 0.3646], ["B", "18h", 0.1453, 0.8547, 0.6195]], "relaxed_in": "r²SCAN", "starting_structure": "a calculated one from the Materials Project"}, "ground_state": {"method": "r²SCAN", "program": "our DFT code", "energy_above_hull_meV_per_atom": 0, "magnetic_order_without_4f_moments": "none"}, "notes_on_the_results": {"notes": ["Within 1.5 eV of the Fermi level the density of states, per eV and atom and averaged over about 0.1 eV, is highest (1.72) at the lower end of that range. Within 1.5 eV of the Fermi level it is lowest (0.22) at the upper end of that range."]}, "run_times": {"this_property": ["Our DFT code, r²SCAN single point with density of states (19 atoms, 7×7×7 k-mesh, 12×12×12 k-mesh for the density of states): 40 s on 16 vCPUs (AMD EPYC)."]}}